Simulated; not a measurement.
{"formula": "BaCu2O3", "space_group": "Cmmm", "property": "surface energy and band edges", "of": {"face": "(1 0 1)", "termination": "half a plane of BaCu2O3, with BaCu2O3 at 1.39 Å beneath it as cut"}, "method": {"name": "r²SCAN on a slab, with HSE06 for the band edges that are marked so", "program": "dft"}, "notes": ["The cut leaves half of one plane on each side, and a face that ends in a whole plane can have very different values.", "The cut breaks 12.4 Ba–O (2.78 to 2.80 Å) and 6.2 Cu–O (1.98 to 1.99 Å) bonds per nm², for the two new faces together.", "The slab is bare and stoichiometric. A learned potential (PET-OMat) chose its cut and starting positions, from which r²SCAN relaxed it, with its middle held.", "The remaining notes are on the crystal's structure and ground state.", "r²SCAN can choose the wrong magnetic order, or give one to a crystal that really has none."], "caution": "Some of these results are doubtful; see the notes after them.", "values": {"surface_energy_J_per_m2": null, "ionisation_energy_eV": null, "electron_affinity_eV": null}, "structure": {"cell": {"a": 3.969, "b": 11.59, "c": 3.893}, "sites": [["Ba", "2a", 0, 0, 0], ["Cu", "4j", 0, 0.3357, 0.5], ["O", "2c", 0.5, 0, 0.5], ["O", "4j", 0, 0.1737, 0.5]], "relaxed_in": "r²SCAN", "starting_structure": "a calculated one, made by putting other elements into a structure from the Materials Project or the Crystallography Open Database and relaxing it with the learned potential PET-OMat", "slab": {"atoms": 144, "thickness_A": 16.7, "surface_cell": {"a": 5.56, "b": 23.18, "gamma": 90.0}}}, "ground_state": {"method": "r²SCAN", "program": "dft", "energy_above_hull_meV_per_atom": 11, "magnetic_order": "antiferromagnetic"}, "notes_on_the_results": {"notes": ["The slab, or the cell that it's set against, may not have kept the crystal's state of spins and orbitals, since the slab has under a quarter of that cell's gap. So its figures are unreliable, and none is given as a value.", "The remaining notes are on the crystal's structure and ground state.", "Without a U, the gap in r²SCAN of a compound with moments on an open d shell can be several times too narrow."], "on_the_method": {"known_error": "None applies, since it gives no value."}}, "run_times": {"this_property": ["The learned potential PET-OMat, first guess at the structure, which DFT may not use (12 atoms): 13 s on 4 vCPUs (Intel Xeon).", "The learned potential PET-OMat, screening and relaxations of candidate slabs, 3 runs (at most 96 atoms): from 38 s (1 face) to 3.5 min (14 faces) on 16 vCPUs (Intel Xeon), summing to 5.0 min.", "r²SCAN relaxation in a fixed cell, 9 runs (spin-polarised, cell with vacuum): from 42 s (24 atoms, 16 k-points, 7 steps) to 21 min (144 atoms, 14 k-points, 11 steps) on 16 vCPUs (AMD EPYC), summing to 41 min.", "r²SCAN single point, 16 runs (spin-polarised): from 14 s (12 atoms, 180 k-points) to 18 min (144 atoms, 30 k-points, cell with vacuum) on 16 vCPUs (AMD EPYC), summing to 46 min.", "r²SCAN single point with band energies, 4 runs (spin-polarised): from 12 s (12 atoms, 147 k-points, bands at 1 k-point) to 7.7 min (144 atoms, 12 k-points, bands at 14 k-points, cell with vacuum) on 16 vCPUs (AMD EPYC), summing to 11 min.", "r²SCAN single point with band energies (12 atoms, 45 k-points, bands at 1 k-point, spin-polarised): 11 s on 4 vCPUs (AMD EPYC).", "HSE06 single point with band energies (12 atoms, 45 k-points, bands at 6 k-points, spin-polarised): 35 s on 16 vCPUs (AMD EPYC).", "HSE06 single point, 4 runs (spin-polarised, cell with vacuum): from 2.0 min (24 atoms, 9 k-points) to 26 min (96 atoms, 4 k-points) on 16 vCPUs (AMD EPYC), summing to 41 min.", "Together these used 39 vCPU-hours.", "These runs were for 4 cuts of its faces together."]}}